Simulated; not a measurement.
{"formula": "MgRhP", "space_group": "Pnma", "property": "orbital make-up of the electronic states", "method": {"name": "r²SCAN, with Löwdin's projections of the states", "program": "our DFT code", "known_error": "In our tests on 61 crystals, our DFT code and VASP agreed within 0.05 eV on a centre and 1 point on a share nine times in ten, but another choice of orbitals often changes a share by 10 to 60% of itself, and typically moves a centre by 0.1 eV, or by 0.3 for an early metal's d and 0.7 for a metal's p."}, "notes": ["Our DFT code projects the states on free atoms' orbitals, made orthogonal by Löwdin's method, and our own script averages over energy, so counts and shares are approximate.", "A shell's centre is the mean energy of the middle 80% of its filled states, over all its element's atoms, and its marks are the means around their 10% and 90% points. Its count includes its share of the bonds, so a formally empty shell has one too.", "Energies are from the Fermi level, and states are counted down to −12 eV, or −17 for P 3p. A shell may have gaps between its marks, so its centre is a mean and needn't be a level. Weight in a distant band can pull a mark far out, and the centre too.", "Densities of states are of both spins, and are converged to about 5%, except beside narrow peaks and in dips. Those at the Fermi level are averaged over about 0.1 eV, so beside a steep edge they take in its tail.", "The rest of the states lies in shells that aren't named, such as most elements' outer s, or in no orbital, as between the atoms. Most metals' empty p shells aren't projected on, so their neighbours' counts and shares take in part of that weight."], "structure": {"cell": {"a": 6.379, "b": 3.892, "c": 7.123}, "sites": [["Mg", "4c", 0.0189, 0.25, 0.1751], ["Rh", "4c", 0.1535, 0.25, 0.5622], ["P", "4c", 0.2849, 0.25, 0.8758]], "relaxed_in": "r²SCAN", "starting_structure": "a calculated one from the Open Quantum Materials Database"}, "values": {"filled_shells": {"Rh 4d": {"electrons_per_atom": 8.4, "centre_eV": -3.54, "lower_mark_eV": -6.1, "upper_mark_eV": -1.4}, "P 3p": {"electrons_per_atom": 4.0, "centre_eV": -5.11, "lower_mark_eV": -7.1, "upper_mark_eV": -1.3}}, "states_at_the_fermi_level_per_eV_per_atom": 0.38, "mean_states_per_eV_per_atom_in_ranges_from_the_fermi_level": {"−1.5 to 0 eV": 0.37, "−0.3 to 0 eV": 0.31, "0 to 0.3 eV": 0.45, "0 to 1.5 eV": 0.41}, "shares_at_the_fermi_level_percent": {"Rh 4d": 49, "P 3p": 37, "the rest": 14}, "states_at_the_fermi_level_per_eV_per_atom_of_its_element": {"Rh 4d": 0.55, "P 3p": 0.42}}, "ground_state": {"method": "r²SCAN", "program": "our DFT code", "energy_above_hull_meV_per_atom": 31, "magnetic_order": "none"}, "notes_on_the_results": {"notes": ["Within 1.5 eV of the Fermi level the density of states, per eV and atom and averaged over about 0.1 eV, is highest (0.58) at +0.45 eV. It stays above half of that from −0.23 to +1.23 eV. Within 1.5 eV of the Fermi level it is lowest (0.24) at the upper end of that range."]}, "run_times": {"this_property": ["Our DFT code, r²SCAN single point with density of states (12 atoms, 270 k-points, 1,683-point k-mesh for the density of states): 20 s on 16 vCPUs (AMD EPYC)."]}}